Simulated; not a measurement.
{"formula": "Se2F", "space_group": "P1", "property": "relaxed structure and formation energy", "method": {"name": "r²SCAN+rVV10", "program": "dft", "known_error": "On crystals of molecules or chains in our tests, it missed measured formation enthalpies by 0.07 eV per atom and volumes by 3% on average; but in 131 F-rich crystals, r²SCAN+rVV10, mostly without a U, made every volume smaller than the measured one, by 6% on average. Its competing phases and elements may have used any of our builds. Put on one zero, their energies agreed within 0.13 meV per atom in nine of ten, but about one magnetic run in fifty ended in another state."}, "notes": ["The hull is built from a list of measured and predicted phases of these elements, in the same method. Most of those were relaxed by a learned potential and then loosely by DFT, which in a few left the potential's cell as it was.", "A label such as Se1 counts that element's sites, in the structure's order.", "The formation energy is relative to trigonal Se and F₂ molecules.", "Our list of phases has no other structure of this formula, so none was compared."], "caution": "Some of these results are doubtful; see the notes after them.", "structure": {"cell": {"a": 3.466, "b": 5.676, "c": 7.127, "alpha": 107.81, "beta": 100.26, "gamma": 106.79}, "sites": [["Se", "1a", 0, 0, 0], ["Se", "1a", 0.311, 0.3367, 0.3917], ["Se", "1a", 0.3323, 0.7014, 0.0279], ["Se", "1a", 0.6788, 0.1078, 0.5139], ["F", "1a", 0.2395, 0.9, 0.5987], ["F", "1a", 0.7956, 0.4401, 0.0642]], "relaxed_in": "r²SCAN+rVV10", "before_relaxation": {"source": "a calculated one from the Alexandria database", "space_group": "P1", "cell": {"a": 3.471, "b": 5.945, "c": 7.695, "alpha": 110.89, "beta": 90.05, "gamma": 105.77}, "sites": [["Se", "1a", 0, 0, 0], ["Se", "1a", 0.1485, 0.314, 0.3587], ["Se", "1a", 0.3226, 0.7071, 0.0238], ["Se", "1a", 0.4938, 0.1001, 0.4773], ["F", "1a", 0.0187, 0.9205, 0.5716], ["F", "1a", 0.7916, 0.4566, 0.0497]]}}, "values": {"formation_energy_eV_per_atom": -0.635, "energy_above_hull_meV_per_atom": 129, "cohesive_energy_eV_per_atom": 2.73, "band_gap_eV": 0.62, "gap_is_direct": false, "least_direct_gap_eV": 1.16, "density_g_per_cm3": 4.81, "volume_Å3_per_atom": 20.37, "magnetic_order": "none", "dimensions_of_bonding": 1, "is_polar": true, "nearest_neighbours_Å": {"Se–F": 1.95, "Se–Se": 2.31}, "neighbours": {"Se1": "3 Se (1 at 2.34, 1 at 2.52 and 1 at 2.66 Å)", "Se2": "3 Se (1 at 2.31, 1 at 2.64 and 1 at 2.66 Å)", "Se3": "2 F at 2.13 and 2.51 Å and 2 Se at 2.34 and 2.52 Å", "Se4": "1 F at 1.95 Å and 2 Se at 2.31 and 2.64 Å", "F1": "1 Se at 1.95 Å", "F2": "2 Se at 2.13 and 2.51 Å (96° apart)"}, "lowest_mixture_of_other_formulas": [{"formula": "Se", "share_of_atoms": 0.583}, {"formula": "SeF4", "space_group": "P2_12_12_1", "share_of_atoms": 0.417, "formation_energy_eV_per_atom": -1.834, "structure_is_from": "the Materials Project"}], "energy_above_that_mixture_meV_per_atom": 129}, "notes_on_the_results": {"notes": ["DFT reaches this structure both by itself and after a learned potential has taken the relaxation's first steps. No distortion of lower symmetry was looked for, except any that an order of spins or orbitals brings, so the crystal may be unstable against one.", "With a gap as narrow as this crystal's, r²SCAN+rVV10 can put the wrong valley lowest, as it does in Ge.", "The crystal's relaxation moved far from the starting structure.", "The strongest bonds, judged by their lengths, form chains, and the shortest contact between those is Se–F at 2.72 Å.", "No moments survive from a start with parallel spins.", "The band gap is indirect, from the zone-boundary point k = (0.5, 0, −0.5) to the zone-boundary point k = (−0.5, 0.5, 0.5). The least direct gap lies at a point near k = (0.48, 0.12, −0.46). Here k is in the reciprocal axes of the conventional cell.", "At its size, the gap in r²SCAN+rVV10 is typically 20 to 40% too narrow, by our tests, and can be under half the real one."]}, "run_times": {"relaxation_and_ground_state": ["The learned potential PET-MAD, first guess at the structure, which DFT may not use (6 atoms): 19 s on 4 vCPUs (AMD EPYC).", "r²SCAN+rVV10 single point, 2 runs (6 atoms, spin-polarised): 37 s (84 k-points) and 41 s (80 k-points) on 4 vCPUs (Intel Xeon).", "r²SCAN+rVV10 relaxation, 5 runs (6 atoms): from 7 s (84 k-points, 6 steps) to 29 s (84 k-points, 21 steps) on 16 vCPUs (Intel Xeon), summing to 91 s.", "r²SCAN+rVV10 relaxation (6 atoms, 48 k-points, 13 steps): 30 s on 4 vCPUs (Intel Xeon).", "r²SCAN+rVV10 single point with band energies (6 atoms, 192 k-points, bands at 556 k-points): 19 s on 16 vCPUs (Intel Xeon).", "r²SCAN+rVV10 single point with band energies, 2 runs (6 atoms, 192 k-points): 27 s (bands at 46 k-points) and 34 s (bands at 30 k-points) on 4 vCPUs (Intel Xeon).", "Together these used 42 vCPU-minutes."]}}